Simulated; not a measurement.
{"formula": "AuAl", "space_group": "P2_1/m", "property": "Bader charges", "method": {"name": "r²SCAN, with Bader's analysis of the density", "program": "our DFT code", "known_error": "In our tests on over 100 crystals, our DFT code's and VASP's mean charges of an element differed by 0.01 e in the median, and by about 0.3 e at most, in perchlorates, where our DFT code's match a calculation with all the electrons."}, "notes": ["A Bader charge is not an oxidation state: in a salt it's usually smaller, and in an alloy it also counts how the atoms share the space.", "Our own script averages the atoms' charges, and gives any maximum of the density on a bond between two like atoms of a non-metal or metalloid to those atoms.", "Electrons between the atoms, as in an electride, count as an atom's unless the density has a maximum there.", "The values leave out spin–orbit coupling."], "values": {"mean_charges_e": {"Au": -1.87, "Al": 1.87}, "mean_basin_volumes_Å3": {"Au": 26.9, "Al": 7.3}}, "structure": {"cell": {"a": 6.339, "b": 3.378, "c": 6.403, "beta": 92.9}, "sites": [["Au", "2e", 0.1879, 0.25, 0.5068], ["Au", "2e", 0.3084, 0.25, 0.9769], ["Al", "2e", 0.5475, 0.25, 0.3212], ["Al", "2e", 0.9193, 0.25, 0.8196]], "relaxed_in": "r²SCAN", "starting_structure": "a calculated one from the Materials Project"}, "ground_state": {"method": "r²SCAN", "program": "our DFT code", "energy_above_hull_meV_per_atom": 0, "magnetic_order": "none"}, "run_times": {"this_property": ["Our DFT code, r²SCAN single point with Bader charges (8 atoms, 660 k-points): 14 s on 16 vCPUs (AMD EPYC)."]}}